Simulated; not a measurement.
{"material": "PdIn on Ge(110)", "family": "metallic compounds on silicon and germanium", "design": {"semiconductor": "Ge", "face": "(110)", "contact": "PdIn"}, "name": "PdIn on Ge(110)", "semiconductor": "Ge", "semiconductor_face": "(110)", "contact": "PdIn", "contact_structure": "CsCl type", "contact_space_group": "Pm-3m", "spin": "none, so any magnetic order is left out", "terminating_element": null, "segregated_element": null, "method": "Periodic cells of alternating semiconductor and contact, each with two interfaces and its own orientation of the contact, which takes the strain. The learned potential PET-MAD chose each cell's endings and arrangement. Our DFT code then relaxed all but the semiconductor's middle in r²SCAN (PAW, 480 eV). A barrier joins r²SCAN's Fermi level to the bulk's HSE06 band edges through the electrostatic potential in that middle, with spin–orbit coupling in the valence edge. It and the interface energy are means of the cell's two interfaces. The interface energy is against the bulk semiconductor and the strained contact, whose strain energy is the learned potential's, at the chemical potentials given, which are in the middle of any range that is left free, and against the pure element for any added atoms. That with no reservoir has each cell at the potentials that favour it least, of those that the two crystals allow. A relaxation has settled once its forces are under 0.12 eV/Å and the next step promises under 0.03 eV, or once they are under 0.35 eV/Å and two steps have gained under 0.03 eV.", "check_against_measurements": {"summary": "This method failed its comparison with measurements on such contacts. Against published barriers of 12 compound contacts on Si and Ge, half of them sputtered nitrides and most with one reading, it was 0.30 eV off (root mean square). The difference between two contacts was 0.36 eV off, which is worse than the 0.26 eV of predicting none, and had the right sign in only 7 of 18 pairs that differ by 0.2 eV or more. Three of the nitrides, including the worst miss, had an amorphous layer at the interface, which the calculation lacks, but it fails without them too. SiGe and interface energies are unchecked. So these values are this method's, and aren't known to be a real contact's.", "properties": {}}, "known_limit": "In the comparison with measurements, six of the seven contacts on Ge whose electron barriers were calculated under 0.35 eV measure 0.49 to 0.60 eV. So a low calculated electron barrier on Ge, or a high one for holes, is probably not a real contact's.", "notes": ["every interface is clean and at 0 K; the search lets the outer 3 to 4 Å of each crystal mix, which for a reactive metal can take up most or all of the contact, as that may be only 11 Å thick", "the search is short and can miss the lowest arrangement, and the barriers have no image lowering or band bending", "the k-mesh is shifted to leave out the zone's centre, so states at a band's very edge aren't sampled; a negative barrier means that the Fermi level lies in the band, and its size is rough", "VASP supplied the band edges' small steps from the k-mesh to the true extrema, and the spin–orbit shift"], "caution": "Some of these results are doubtful; see the notes after them.", "electron_barrier_eV": 0.6, "hole_barrier_eV": 0.05, "hse06_band_gap_eV": 0.65, "interface_energy_J_per_m2": 0.72, "interface_energy_with_no_reservoir_J_per_m2": 1.09, "values_are": "means over the cells", "cells_without_a_result": 0, "barrier_standard_error_eV": 0.07, "barrier_standard_error_is": "from the 0.14 eV by which such a contact's cells usually scatter", "chemical_potentials_against_the_elements_eV": {"Ge": 0.0, "Pd": -0.57, "In": -0.57}, "cells": [{"contact_face": "(100)", "contact_strains_percent": [0.3, -5.4], "area_angstrom2": 91.1, "formula": "Ge104In36Pd45", "electron_barrier_eV": 0.57, "hole_barrier_eV": 0.08, "interface_energy_J_per_m2": 0.59, "k_mesh": [4, 4, 1], "largest_force_eV_per_angstrom": 0.041, "relaxation_settled": true, "thickest_mixed_layer_angstrom": 0.0, "contact_atoms": 81, "contact_atoms_over_3.6_angstrom_from_the_semiconductors": 51, "structure_from_the_learned_potential": {"lattice_angstrom": [[8.027, 5.676, 0.0], [-8.027, 5.676, 0.0], [4.493, 0.615, 41.424]], "species": ["In", "In", "In", "In", "In", "In", "In", "In", "In", "Pd", "Pd", "Pd", "Pd", "Pd", "Pd", "Pd", "Pd", "Pd", "Ge", "Ge", "Ge", "Ge", "Ge", "Ge", "Ge", "Ge", "Ge", "Ge", "Ge", "Ge", "Ge", "Ge", "Ge", "Ge", "Ge", "Ge", "Ge", "Ge", "Ge", "Ge", "Ge", "Ge", "Ge", "Ge", "Ge", "Ge", "Ge", "Ge", "Ge", "Ge", "Ge", "Ge", "Ge", "Ge", "Ge", "Ge", "Ge", "Ge", "Ge", "Ge", "Ge", "Ge", "Ge", "Ge", "Ge", "Ge", "Ge", "Ge", "Ge", "Ge", "Ge", "Ge", "Ge", "Ge", "Ge", "Ge", "Ge", "Ge", "Ge", "Ge", "Ge", "Ge", "Ge", "Ge", "Ge", "Ge", "Ge", "Ge", "Ge", "Ge", "Ge", "Ge", "Ge", "Ge", "Ge", "Ge", "Ge", "Ge", "Ge", "Ge", "Ge", "Ge", "Ge", "Ge", "Ge", "Ge", "Ge", "Ge", "Ge", "Ge", "Ge", "Ge", "Ge", "Ge", "Ge", "Ge", "Ge", "Ge", "Ge", "Ge", "Ge", "Ge", "Pd", "Pd", "Pd", "Pd", "Pd", "Pd", "Pd", "Pd", "Pd", "In", "In", "In", "In", "In", "In", "In", "In", "In", "Pd", "Pd", "Pd", "Pd", "Pd", "Pd", "Pd", "Pd", "Pd", "In", "In", "In", "In", "In", "In", "In", "In", "In", "Pd", "Pd", "Pd", "Pd", "Pd", "Pd", "Pd", "Pd", "Pd", "In", "In", "In", "In", "In", "In", "In", "In", "In", "Pd", "Pd", "Pd", "Pd", "Pd", "Pd", "Pd", "Pd", "Pd"], "cartesian_positions_angstrom": [[-0.289, 10.163, -15.644], [2.279, 8.272, -15.678], [-3.92, 5.076, -15.638], [-2.121, 7.683, -15.624], [3.353, 3.758, -15.477], [-1.318, 3.325, -15.513], [1.533, 1.23, -15.449], [0.482, 5.848, -15.496], [5.029, 6.379, -15.486], [1.002, 3.551, -14.039], [-0.785, 1.102, -13.945], [2.783, 6.001, -13.963], [-1.717, 5.674, -13.725], [-4.283, 7.08, -13.71], [-6.014, 4.558, -13.64], [0.009, 8.193, -13.649], [5.687, 4.243, -13.661], [-3.668, 2.845, -13.684], [2.2, 7.91, -12.482], [-0.178, 10.533, -12.477], [-2.169, 7.79, -12.411], [-3.828, 4.961, -12.408], [-1.812, 2.439, -12.115], [3.817, 4.678, -12.12], [2.331, 2.737, -12.121], [-0.311, 4.366, -12.114], [2.028, 7.167, -10.092], [-0.019, 11.289, -10.092], [1.979, 1.399, -10.07], [0.033, 5.701, -10.061], [-2.008, 7.099, -10.026], [-4.008, 5.672, -10.027], [6.032, 7.053, -9.939], [4.0, 5.726, -9.936], [1.988, 2.81, -8.046], [2.002, 8.516, -8.04], [-2.005, 8.532, -8.035], [0.022, 4.281, -8.044], [0.009, 9.935, -8.042], [-4.012, 4.243, -8.035], [-1.982, 2.862, -8.01], [3.989, 4.232, -8.011], [2.007, 7.095, -6.02], [-2.007, 7.095, -6.02], [6.02, 7.095, -6.02], [-6.02, 7.095, -6.02], [-4.013, 5.676, -6.02], [0.0, 0.0, -6.02], [0.0, 5.676, -6.02], [4.013, 5.676, -6.02], [-4.013, 4.257, -4.013], [0.0, 9.932, -4.013], [0.0, 4.257, -4.013], [4.013, 4.257, -4.013], [-2.007, 8.514, -4.013], [2.007, 2.838, -4.013], [2.007, 8.514, -4.013], [-2.007, 2.838, -4.013], [-2.007, 7.095, -2.007], [-6.02, 7.095, -2.007], [2.007, 7.095, -2.007], [6.02, 7.095, -2.007], [-8.027, 5.676, -2.007], [4.013, 5.676, -2.007], [-4.013, 5.676, -2.007], [0.0, 5.676, -2.007], [0.0, 9.932, 0.0], [4.013, 4.257, 0.0], [-4.013, 4.257, 0.0], [0.0, 4.257, 0.0], [2.007, 2.838, 0.0], [-2.007, 2.838, 0.0], [-2.007, 8.514, 0.0], [2.007, 8.514, 0.0], [-6.02, 7.095, 2.007], [6.02, 7.095, 2.007], [-2.007, 7.095, 2.007], [2.007, 7.095, 2.007], [4.013, 5.676, 2.007], [0.0, 5.676, 2.007], [-8.027, 5.676, 2.007], [-4.013, 5.676, 2.007], [4.013, 4.257, 4.013], [0.0, 4.257, 4.013], [0.0, 9.932, 4.013], [-4.013, 4.257, 4.013], [-2.007, 2.838, 4.013], [2.007, 8.514, 4.013], [2.007, 2.838, 4.013], [-2.007, 8.514, 4.013], [6.02, 7.095, 6.02], [2.007, 7.095, 6.02], [-6.02, 7.095, 6.02], [-2.007, 7.095, 6.02], [0.0, 5.676, 6.02], [-4.013, 5.676, 6.02], [4.013, 5.676, 6.02], [0.0, 0.0, 6.02], [3.984, 4.231, 8.01], [-1.984, 2.86, 8.013], [-4.016, 4.238, 8.034], [0.006, 9.93, 8.039], [0.016, 4.284, 8.047], [-2.01, 8.53, 8.035], [1.997, 8.511, 8.041], [1.982, 2.812, 8.044], [3.999, 5.725, 9.933], [6.031, 7.049, 9.942], [-4.016, 5.672, 10.021], [-2.014, 7.096, 10.028], [0.024, 5.692, 10.072], [1.972, 1.395, 10.062], [-0.024, 11.282, 10.087], [2.021, 7.157, 10.09], [2.337, 2.734, 12.107], [-0.323, 4.354, 12.129], [3.834, 4.666, 12.111], [-1.799, 2.402, 12.136], [-3.862, 4.978, 12.404], [-2.189, 7.79, 12.412], [-0.192, 10.516, 12.469], [2.193, 7.91, 12.474], [5.685, 4.236, 13.684], [-3.678, 2.858, 13.664], [-0.001, 8.193, 13.644], [-6.036, 4.571, 13.655], [-4.304, 7.091, 13.723], [-1.747, 5.674, 13.72], [2.79, 5.988, 13.944], [-0.75, 1.069, 13.967], [1.02, 3.52, 14.035], [5.012, 6.378, 15.473], [0.476, 5.845, 15.444], [1.536, 1.23, 15.507], [3.333, 3.758, 15.507], [-1.337, 3.318, 15.472], [-2.096, 7.682, 15.638], [-3.897, 5.076, 15.626], [-0.267, 10.159, 15.678], [2.297, 8.267, 15.642], [2.766, 6.007, 17.144], [-3.445, 2.89, 17.286], [-1.641, 5.447, 17.305], [5.446, 4.202, 17.284], [-0.812, 1.113, 17.149], [0.97, 3.571, 17.093], [0.146, 7.93, 17.401], [-6.061, 4.744, 17.409], [-4.32, 7.268, 17.317], [0.618, 5.698, 19.005], [2.399, 8.2, 19.069], [-3.857, 5.073, 19.072], [3.187, 3.877, 18.925], [5.02, 6.388, 18.954], [-1.173, 3.222, 18.979], [-2.124, 7.623, 19.028], [-0.361, 10.2, 18.972], [1.404, 1.382, 18.909], [2.902, 5.994, 20.804], [-3.343, 2.827, 20.777], [-1.605, 5.39, 20.752], [5.432, 4.187, 20.633], [-0.76, 1.01, 20.709], [1.076, 3.51, 20.79], [0.086, 7.979, 20.674], [-6.201, 4.867, 20.648], [-4.419, 7.376, 20.619], [0.604, 5.746, 22.396], [2.337, 8.294, 22.349], [-3.92, 5.167, 22.353], [3.318, 3.817, 22.497], [5.101, 6.312, 22.515], [-1.161, 3.168, 22.45], [-2.14, 7.672, 22.417], [-0.351, 10.149, 22.441], [1.482, 1.308, 22.466], [2.804, 6.104, 24.112], [-3.484, 2.949, 24.02], [-1.665, 5.439, 24.023], [5.54, 4.126, 24.333], [-0.709, 0.907, 24.278], [1.06, 3.496, 24.138], [0.123, 7.925, 24.114], [-6.101, 4.803, 24.125], [-4.282, 7.364, 24.277]]}, "structure_relaxed_in_r2scan": {"lattice_angstrom": [[8.027, 5.676, 0.0], [-8.027, 5.676, 0.0], [4.476, 0.61, 41.347]], "species": ["In", "In", "In", "In", "In", "In", "In", "In", "In", "Pd", "Pd", "Pd", "Pd", "Pd", "Pd", "Pd", "Pd", "Pd", "Ge", "Ge", "Ge", "Ge", "Ge", "Ge", "Ge", "Ge", "Ge", "Ge", "Ge", "Ge", "Ge", "Ge", "Ge", "Ge", "Ge", "Ge", "Ge", "Ge", "Ge", "Ge", "Ge", "Ge", "Ge", "Ge", "Ge", "Ge", "Ge", "Ge", "Ge", "Ge", "Ge", "Ge", "Ge", "Ge", "Ge", "Ge", "Ge", "Ge", "Ge", "Ge", "Ge", "Ge", "Ge", "Ge", "Ge", "Ge", "Ge", "Ge", "Ge", "Ge", "Ge", "Ge", "Ge", "Ge", "Ge", "Ge", "Ge", "Ge", "Ge", "Ge", "Ge", "Ge", "Ge", "Ge", "Ge", "Ge", "Ge", "Ge", "Ge", "Ge", "Ge", "Ge", "Ge", "Ge", "Ge", "Ge", "Ge", "Ge", "Ge", "Ge", "Ge", "Ge", "Ge", "Ge", "Ge", "Ge", "Ge", "Ge", "Ge", "Ge", "Ge", "Ge", "Ge", "Ge", "Ge", "Ge", "Ge", "Ge", "Ge", "Ge", "Ge", "Ge", "Pd", "Pd", "Pd", "Pd", "Pd", "Pd", "Pd", "Pd", "Pd", "In", "In", "In", "In", "In", "In", "In", "In", "In", "Pd", "Pd", "Pd", "Pd", "Pd", "Pd", "Pd", "Pd", "Pd", "In", "In", "In", "In", "In", "In", "In", "In", "In", "Pd", "Pd", "Pd", "Pd", "Pd", "Pd", "Pd", "Pd", "Pd", "In", "In", "In", "In", "In", "In", "In", "In", "In", "Pd", "Pd", "Pd", "Pd", "Pd", "Pd", "Pd", "Pd", "Pd"], "cartesian_positions_angstrom": [[-0.299, 10.166, -15.621], [2.302, 8.281, -15.638], [-3.908, 5.085, -15.624], [-2.116, 7.687, -15.612], [3.349, 3.765, -15.423], [-1.324, 3.334, -15.452], [1.521, 1.235, -15.409], [0.487, 5.863, -15.453], [5.02, 6.392, -15.491], [0.997, 3.561, -14.006], [-0.825, 1.076, -13.949], [2.804, 6.041, -13.966], [-1.74, 5.652, -13.738], [-4.267, 7.099, -13.728], [-6.029, 4.572, -13.656], [0.023, 8.194, -13.653], [5.637, 4.197, -13.668], [-3.621, 2.891, -13.672], [2.228, 7.951, -12.464], [-0.207, 10.506, -12.468], [-2.143, 7.774, -12.393], [-3.862, 4.984, -12.388], [-1.783, 2.43, -12.09], [3.779, 4.682, -12.107], [2.357, 2.731, -12.1], [-0.339, 4.369, -12.094], [2.038, 7.182, -10.079], [-0.02, 11.259, -10.078], [1.968, 1.39, -10.063], [0.043, 5.708, -10.055], [-2.012, 7.098, -10.007], [-4.004, 5.677, -10.006], [6.035, 7.036, -9.923], [4.007, 5.727, -9.928], [1.985, 2.808, -8.038], [2.001, 8.525, -8.021], [-2.009, 8.538, -8.02], [0.026, 4.282, -8.037], [0.008, 9.922, -8.019], [-4.008, 4.232, -8.022], [-1.973, 2.865, -8.006], [3.981, 4.229, -8.007], [2.007, 7.095, -6.02], [-2.007, 7.095, -6.02], [6.02, 7.095, -6.02], [-6.02, 7.095, -6.02], [-4.013, 5.676, -6.02], [0.0, 0.0, -6.02], [0.0, 5.676, -6.02], [4.013, 5.676, -6.02], [-4.013, 4.257, -4.013], [0.0, 9.932, -4.013], [0.0, 4.257, -4.013], [4.013, 4.257, -4.013], [-2.007, 8.514, -4.013], [2.007, 2.838, -4.013], [2.007, 8.514, -4.013], [-2.007, 2.838, -4.013], [-2.007, 7.095, -2.007], [-6.02, 7.095, -2.007], [2.007, 7.095, -2.007], [6.02, 7.095, -2.007], [-8.027, 5.676, -2.007], [4.013, 5.676, -2.007], [-4.013, 5.676, -2.007], [0.0, 5.676, -2.007], [0.0, 9.932, 0.0], [4.013, 4.257, 0.0], [-4.013, 4.257, 0.0], [0.0, 4.257, 0.0], [2.007, 2.838, 0.0], [-2.007, 2.838, 0.0], [-2.007, 8.514, 0.0], [2.007, 8.514, 0.0], [-6.02, 7.095, 2.007], [6.02, 7.095, 2.007], [-2.007, 7.095, 2.007], [2.007, 7.095, 2.007], [4.013, 5.676, 2.007], [0.0, 5.676, 2.007], [-8.027, 5.676, 2.007], [-4.013, 5.676, 2.007], [4.013, 4.257, 4.013], [0.0, 4.257, 4.013], [0.0, 9.932, 4.013], [-4.013, 4.257, 4.013], [-2.007, 2.838, 4.013], [2.007, 8.514, 4.013], [2.007, 2.838, 4.013], [-2.007, 8.514, 4.013], [6.02, 7.095, 6.02], [2.007, 7.095, 6.02], [-6.02, 7.095, 6.02], [-2.007, 7.095, 6.02], [0.0, 5.676, 6.02], [-4.013, 5.676, 6.02], [4.013, 5.676, 6.02], [0.0, 0.0, 6.02], [3.982, 4.231, 8.01], [-1.972, 2.865, 8.01], [-4.01, 4.231, 8.022], [0.005, 9.922, 8.023], [0.025, 4.288, 8.043], [-2.011, 8.535, 8.027], [1.999, 8.523, 8.023], [1.983, 2.812, 8.039], [4.003, 5.736, 9.929], [6.029, 7.049, 9.94], [-4.006, 5.671, 10.012], [-2.012, 7.09, 10.016], [0.043, 5.7, 10.075], [1.967, 1.388, 10.062], [-0.029, 11.265, 10.084], [2.029, 7.188, 10.087], [2.356, 2.728, 12.102], [-0.337, 4.357, 12.119], [3.8, 4.667, 12.099], [-1.762, 2.405, 12.129], [-3.887, 4.999, 12.402], [-2.156, 7.776, 12.402], [-0.216, 10.487, 12.47], [2.221, 7.936, 12.484], [5.638, 4.198, 13.681], [-3.624, 2.908, 13.682], [0.013, 8.19, 13.67], [-6.045, 4.574, 13.672], [-4.281, 7.116, 13.753], [-1.756, 5.659, 13.741], [2.844, 6.015, 13.966], [-0.774, 1.04, 13.983], [1.027, 3.518, 14.026], [5.029, 6.371, 15.507], [0.495, 5.848, 15.424], [1.531, 1.223, 15.488], [3.344, 3.754, 15.475], [-1.329, 3.319, 15.443], [-2.101, 7.676, 15.643], [-3.894, 5.078, 15.635], [-0.286, 10.154, 15.661], [2.316, 8.273, 15.641], [2.777, 5.997, 17.136], [-3.427, 2.892, 17.285], [-1.616, 5.431, 17.285], [5.441, 4.188, 17.301], [-0.789, 1.101, 17.146], [0.981, 3.564, 17.051], [0.139, 7.935, 17.377], [-6.082, 4.759, 17.398], [-4.349, 7.288, 17.301], [0.612, 5.7, 18.977], [2.396, 8.208, 19.034], [-3.859, 5.088, 19.03], [3.184, 3.862, 18.92], [5.019, 6.384, 18.952], [-1.167, 3.219, 18.955], [-2.117, 7.615, 19.003], [-0.352, 10.195, 18.963], [1.411, 1.383, 18.921], [2.847, 6.0, 20.742], [-3.381, 2.844, 20.735], [-1.632, 5.389, 20.718], [5.449, 4.181, 20.625], [-0.764, 1.01, 20.691], [1.049, 3.516, 20.756], [0.105, 7.981, 20.666], [-6.173, 4.851, 20.647], [-4.374, 7.372, 20.641], [0.591, 5.756, 22.378], [2.332, 8.282, 22.35], [-3.925, 5.162, 22.346], [3.313, 3.836, 22.459], [5.087, 6.313, 22.459], [-1.177, 3.175, 22.417], [-2.141, 7.671, 22.401], [-0.363, 10.153, 22.422], [1.478, 1.312, 22.425], [2.823, 6.084, 24.082], [-3.473, 2.934, 23.983], [-1.668, 5.434, 23.999], [5.515, 4.134, 24.325], [-0.745, 0.918, 24.231], [1.056, 3.507, 24.077], [0.087, 7.941, 24.091], [-6.13, 4.804, 24.088], [-4.305, 7.377, 24.235]]}}, {"contact_face": "(110)", "contact_strains_percent": [0.3, 0.3], "area_angstrom2": 45.6, "formula": "Ge49In15Pd19", "electron_barrier_eV": 0.54, "hole_barrier_eV": 0.11, "interface_energy_J_per_m2": 0.71, "k_mesh": [6, 4, 1], "largest_force_eV_per_angstrom": 0.107, "relaxation_settled": true, "thickest_mixed_layer_angstrom": 0.7, "contact_atoms": 34, "contact_atoms_over_3.6_angstrom_from_the_semiconductors": 18, "structure_from_the_learned_potential": {"lattice_angstrom": [[0.0, 5.676, 0.0], [-8.027, 0.0, 0.0], [1.89, 2.299, 37.721]], "species": ["Pd", "In", "In", "Pd", "In", "Pd", "Pd", "In", "Pd", "Pd", "In", "Pd", "Ge", "Ge", "Ge", "Pd", "Ge", "Ge", "Ge", "Ge", "Ge", "Ge", "Ge", "Ge", "Ge", "Ge", "Ge", "Ge", "Ge", "Ge", "Ge", "Ge", "Ge", "Ge", "Ge", "Ge", "Ge", "Ge", "Ge", "Ge", "Ge", "Ge", "Ge", "Ge", "Ge", "Ge", "Ge", "Ge", "Ge", "Ge", "Ge", "Ge", "Ge", "Ge", "Ge", "Ge", "Ge", "Ge", "Ge", "Ge", "In", "Ge", "Pd", "Pd", "Ge", "Pd", "Pd", "Pd", "In", "In", "In", "Pd", "Pd", "Pd", "In", "In", "In", "Pd", "Pd", "Pd", "In", "In", "In"], "cartesian_positions_angstrom": [[-4.671, 2.708, -16.581], [-7.286, 3.792, -16.366], [-4.612, -0.17, -16.324], [-1.91, 4.85, -16.29], [-2.001, 1.995, -16.144], [-7.397, 0.988, -16.206], [-6.099, 4.901, -14.01], [-5.747, 1.961, -14.17], [-3.238, 3.479, -14.088], [-3.402, 0.584, -13.906], [-0.718, 5.64, -13.886], [-0.228, 2.938, -13.813], [-2.027, 2.098, -12.424], [-4.368, 4.728, -12.208], [-6.959, 3.669, -11.811], [-4.512, 2.288, -11.796], [-7.909, 5.511, -10.177], [-1.94, 1.312, -10.092], [-6.143, 1.574, -10.055], [-4.077, 0.094, -10.007], [-1.967, 2.823, -8.087], [0.018, 4.292, -8.033], [-4.015, 4.24, -8.045], [-6.041, 2.857, -7.985], [-6.02, 1.419, -6.02], [-2.007, 1.419, -6.02], [-4.013, 0.0, -6.02], [0.0, 0.0, -6.02], [-4.013, 4.257, -4.013], [0.0, 4.257, -4.013], [-2.007, 2.838, -4.013], [-6.02, 2.838, -4.013], [-2.007, 1.419, -2.007], [-6.02, 1.419, -2.007], [0.0, 0.0, -2.007], [-4.013, 0.0, -2.007], [0.0, 4.257, 0.0], [-4.013, 4.257, 0.0], [-6.02, 2.838, 0.0], [-2.007, 2.838, 0.0], [-6.02, 1.419, 2.007], [-2.007, 1.419, 2.007], [-4.013, 0.0, 2.007], [0.0, 0.0, 2.007], [-4.013, 4.257, 4.013], [0.0, 4.257, 4.013], [-2.007, 2.838, 4.013], [-6.02, 2.838, 4.013], [-2.007, 1.419, 6.02], [-6.02, 1.419, 6.02], [0.0, 0.0, 6.02], [-4.013, 0.0, 6.02], [-4.028, 4.203, 8.005], [0.013, 4.295, 8.043], [-6.035, 2.82, 8.04], [-1.992, 2.836, 8.057], [-4.04, 5.57, 10.031], [-2.038, 1.321, 10.031], [-7.973, 0.039, 10.057], [-5.975, 1.54, 10.183], [-7.82, 3.928, 11.979], [-2.694, 2.456, 12.141], [-3.007, 4.898, 12.26], [-5.31, 2.828, 12.261], [-5.279, 0.22, 12.585], [-1.282, 3.16, 14.097], [-3.667, 1.34, 14.201], [-6.716, 4.815, 14.396], [-1.222, 0.272, 14.339], [-6.72, 2.022, 14.482], [-4.011, 4.061, 14.656], [-2.564, 5.14, 16.777], [-7.965, 1.154, 16.829], [-5.459, 2.988, 16.796], [-2.603, 2.229, 16.721], [-8.051, 4.014, 16.767], [-5.335, 0.21, 16.752], [-1.342, 3.199, 19.145], [-6.713, 4.988, 19.122], [-3.986, 1.201, 18.968], [-1.295, 0.359, 19.101], [-6.705, 2.2, 19.152], [-4.066, 4.013, 19.011]]}, "structure_relaxed_in_r2scan": {"lattice_angstrom": [[0.0, 5.676, 0.0], [-8.027, 0.0, 0.0], [1.952, 2.242, 37.79]], "species": ["Pd", "In", "In", "Pd", "In", "Pd", "Pd", "In", "Pd", "Pd", "In", "Pd", "Ge", "Ge", "Ge", "Pd", "Ge", "Ge", "Ge", "Ge", "Ge", "Ge", "Ge", "Ge", "Ge", "Ge", "Ge", "Ge", "Ge", "Ge", "Ge", "Ge", "Ge", "Ge", "Ge", "Ge", "Ge", "Ge", "Ge", "Ge", "Ge", "Ge", "Ge", "Ge", "Ge", "Ge", "Ge", "Ge", "Ge", "Ge", "Ge", "Ge", "Ge", "Ge", "Ge", "Ge", "Ge", "Ge", "Ge", "Ge", "In", "Ge", "Pd", "Pd", "Ge", "Pd", "Pd", "Pd", "In", "In", "In", "Pd", "Pd", "Pd", "In", "In", "In", "Pd", "Pd", "Pd", "In", "In", "In"], "cartesian_positions_angstrom": [[-4.664, 2.731, -16.584], [-7.294, 3.791, -16.344], [-4.574, -0.133, -16.327], [-1.9, 4.793, -16.37], [-2.0, 1.949, -16.076], [-7.311, 0.964, -16.253], [-6.079, 4.882, -14.08], [-5.707, 1.954, -14.128], [-3.228, 3.4, -14.044], [-3.391, 0.482, -13.9], [-0.71, 5.616, -13.894], [-0.19, 2.923, -13.83], [-1.965, 2.042, -12.414], [-4.42, 4.62, -12.156], [-6.955, 3.711, -11.769], [-4.435, 2.125, -11.742], [-7.923, 5.521, -10.18], [-1.94, 1.306, -10.052], [-6.21, 1.638, -10.094], [-4.082, 0.093, -9.996], [-1.977, 2.835, -8.078], [0.006, 4.31, -8.033], [-4.037, 4.251, -8.035], [-6.055, 2.861, -7.992], [-6.02, 1.419, -6.02], [-2.007, 1.419, -6.02], [-4.013, 0.0, -6.02], [0.0, 0.0, -6.02], [-4.013, 4.257, -4.013], [0.0, 4.257, -4.013], [-2.007, 2.838, -4.013], [-6.02, 2.838, -4.013], [-2.007, 1.419, -2.007], [-6.02, 1.419, -2.007], [0.0, 0.0, -2.007], [-4.013, 0.0, -2.007], [0.0, 4.257, 0.0], [-4.013, 4.257, 0.0], [-6.02, 2.838, 0.0], [-2.007, 2.838, 0.0], [-6.02, 1.419, 2.007], [-2.007, 1.419, 2.007], [-4.013, 0.0, 2.007], [0.0, 0.0, 2.007], [-4.013, 4.257, 4.013], [0.0, 4.257, 4.013], [-2.007, 2.838, 4.013], [-6.02, 2.838, 4.013], [-2.007, 1.419, 6.02], [-6.02, 1.419, 6.02], [0.0, 0.0, 6.02], [-4.013, 0.0, 6.02], [-4.006, 4.203, 7.999], [0.019, 4.291, 8.034], [-6.022, 2.828, 8.028], [-1.972, 2.831, 8.041], [-4.023, 5.581, 9.999], [-2.015, 1.331, 10.014], [-7.942, 0.041, 10.034], [-5.949, 1.528, 10.149], [-7.842, 3.887, 11.953], [-2.654, 2.502, 12.112], [-3.051, 4.939, 12.25], [-5.302, 2.818, 12.239], [-5.334, 0.254, 12.571], [-1.273, 3.129, 14.135], [-3.702, 1.366, 14.213], [-6.749, 4.841, 14.377], [-1.236, 0.277, 14.299], [-6.687, 2.052, 14.516], [-4.033, 4.11, 14.649], [-2.631, 5.136, 16.836], [-8.013, 1.275, 16.866], [-5.392, 3.041, 16.855], [-2.641, 2.234, 16.697], [-8.045, 4.085, 16.746], [-5.366, 0.235, 16.795], [-1.326, 3.155, 19.058], [-6.766, 4.986, 19.289], [-3.978, 1.212, 19.082], [-1.294, 0.336, 19.125], [-6.681, 2.203, 19.185], [-4.041, 4.032, 19.073]]}}, {"contact_face": "(100)", "contact_strains_percent": [6.4, 0.3], "area_angstrom2": 68.3, "formula": "Ge78In30Pd26", "electron_barrier_eV": 0.65, "hole_barrier_eV": 0.01, "interface_energy_J_per_m2": 0.79, "k_mesh": [4, 4, 1], "largest_force_eV_per_angstrom": 0.056, "relaxation_settled": true, "thickest_mixed_layer_angstrom": 0.0, "contact_atoms": 56, "contact_atoms_over_3.6_angstrom_from_the_semiconductors": 42, "structure_from_the_learned_potential": {"lattice_angstrom": [[4.013, 5.676, 0.0], [-8.027, 5.676, 0.0], [-2.725, 1.865, 41.782]], "species": ["In", "In", "In", "In", "In", "In", "Pd", "Pd", "Pd", "Pd", "Pd", "Pd", "In", "In", "In", "In", "In", "In", "Pd", "Ge", "Ge", "Ge", "Ge", "Ge", "Ge", "Ge", "Ge", "Ge", "Ge", "Ge", "Ge", "Ge", "Ge", "Ge", "Ge", "Ge", "Ge", "Ge", "Ge", "Ge", "Ge", "Ge", "Ge", "Ge", "Ge", "Ge", "Ge", "Ge", "Ge", "Ge", "Ge", "Ge", "Ge", "Ge", "Ge", "Ge", "Ge", "Ge", "Ge", "Ge", "Ge", "Ge", "Ge", "Ge", "Ge", "Ge", "Ge", "Ge", "Ge", "Ge", "Ge", "Ge", "Ge", "Ge", "Ge", "Ge", "Ge", "Ge", "Ge", "Ge", "Ge", "Ge", "Ge", "Ge", "Ge", "Ge", "Ge", "Ge", "Ge", "Ge", "Ge", "Ge", "Ge", "Ge", "Ge", "Ge", "Ge", "Pd", "In", "In", "In", "In", "In", "In", "Pd", "Pd", "Pd", "Pd", "Pd", "Pd", "In", "In", "In", "In", "In", "In", "Pd", "Pd", "Pd", "Pd", "Pd", "Pd", "In", "In", "In", "In", "In", "In", "Pd", "Pd", "Pd", "Pd", "Pd", "Pd"], "cartesian_positions_angstrom": [[-1.357, 3.088, -17.836], [-4.647, 9.678, -17.837], [-2.042, 7.836, -17.755], [-3.967, 4.937, -17.758], [-6.68, 6.87, -17.755], [0.663, 5.911, -17.75], [3.018, 6.383, -16.386], [1.01, 3.555, -16.264], [0.217, 8.205, -16.172], [-4.372, 7.312, -16.179], [-6.229, 4.576, -16.18], [-1.638, 5.455, -16.17], [-1.386, 3.016, -14.822], [-4.624, 9.754, -14.82], [-3.975, 5.031, -14.604], [-2.044, 7.74, -14.603], [0.534, 5.794, -14.448], [-6.549, 6.984, -14.454], [3.013, 6.388, -13.427], [1.94, 2.738, -12.101], [0.07, 4.364, -12.098], [-2.048, 8.576, -12.089], [-3.967, 4.203, -12.089], [-1.892, 2.8, -12.057], [-4.126, 9.977, -12.055], [-2.017, 7.117, -10.094], [-4.003, 5.659, -10.093], [-6.037, 7.054, -10.063], [0.02, 5.724, -10.061], [-1.974, 1.447, -10.004], [3.989, 5.651, -10.0], [1.997, 2.811, -8.049], [-2.002, 8.501, -8.047], [0.012, 4.286, -8.051], [-4.011, 4.271, -8.048], [-1.996, 2.865, -8.009], [-4.019, 9.904, -8.009], [-2.007, 7.095, -6.02], [-6.02, 7.095, -6.02], [2.007, 7.095, -6.02], [-4.013, 5.676, -6.02], [-8.027, 5.676, -6.02], [0.0, 5.676, -6.02], [-4.013, 4.257, -4.013], [-4.013, 9.932, -4.013], [0.0, 4.257, -4.013], [-2.007, 8.514, -4.013], [-6.02, 8.514, -4.013], [-2.007, 2.838, -4.013], [-2.007, 7.095, -2.007], [-6.02, 7.095, -2.007], [2.007, 7.095, -2.007], [-4.013, 5.676, -2.007], [-8.027, 5.676, -2.007], [0.0, 5.676, -2.007], [-4.013, 4.257, 0.0], [-4.013, 9.932, 0.0], [0.0, 4.257, 0.0], [-2.007, 8.514, 0.0], [-6.02, 8.514, 0.0], [-2.007, 2.838, 0.0], [-2.007, 7.095, 2.007], [-6.02, 7.095, 2.007], [2.007, 7.095, 2.007], [-4.013, 5.676, 2.007], [-8.027, 5.676, 2.007], [0.0, 5.676, 2.007], [-4.013, 4.257, 4.013], [-4.013, 9.932, 4.013], [0.0, 4.257, 4.013], [-2.007, 8.514, 4.013], [-6.02, 8.514, 4.013], [-2.007, 2.838, 4.013], [-2.007, 7.095, 6.02], [-6.02, 7.095, 6.02], [2.007, 7.095, 6.02], [-4.013, 5.676, 6.02], [-8.027, 5.676, 6.02], [0.0, 5.676, 6.02], [-4.02, 9.902, 8.007], [-2.001, 2.864, 8.009], [-4.016, 4.269, 8.047], [0.009, 4.284, 8.051], [-2.004, 8.496, 8.049], [-6.031, 8.487, 8.047], [3.984, 5.649, 9.994], [-1.977, 1.445, 10.003], [0.017, 5.722, 10.062], [-6.042, 7.049, 10.058], [-4.01, 5.649, 10.095], [-2.025, 7.107, 10.093], [-4.127, 9.971, 12.044], [-1.888, 2.794, 12.06], [-3.974, 4.184, 12.086], [0.07, 4.362, 12.099], [-2.058, 8.561, 12.09], [-6.087, 8.412, 12.093], [3.007, 6.365, 13.419], [0.518, 5.778, 14.463], [-6.558, 6.973, 14.43], [-3.981, 5.01, 14.598], [-2.056, 7.717, 14.605], [-4.617, 9.733, 14.816], [-1.384, 2.989, 14.83], [-1.675, 5.43, 16.176], [-6.227, 4.546, 16.166], [-4.416, 7.28, 16.18], [0.205, 8.178, 16.191], [1.006, 3.564, 16.267], [2.858, 6.322, 16.376], [-6.758, 6.834, 17.706], [-2.087, 7.813, 17.752], [-4.005, 4.913, 17.758], [0.588, 5.877, 17.789], [-1.402, 3.058, 17.834], [-4.692, 9.653, 17.835], [0.961, 3.49, 19.37], [-4.42, 7.263, 19.306], [-1.72, 5.451, 19.332], [2.982, 6.367, 19.365], [-2.345, 10.188, 19.324], [0.249, 8.229, 19.362], [0.638, 5.868, 20.884], [-4.731, 9.668, 20.895], [-2.079, 7.788, 20.879], [-1.396, 3.062, 20.903], [-6.715, 6.822, 20.887], [-4.06, 4.944, 20.885], [0.952, 3.475, 22.458], [-4.381, 7.344, 22.46], [-1.714, 5.432, 22.408], [3.012, 6.391, 22.43], [-2.424, 10.112, 22.44], [0.274, 8.241, 22.411]]}, "structure_relaxed_in_r2scan": {"lattice_angstrom": [[4.013, 5.676, 0.0], [-8.027, 5.676, 0.0], [-2.735, 1.86, 41.665]], "species": ["In", "In", "In", "In", "In", "In", "Pd", "Pd", "Pd", "Pd", "Pd", "Pd", "In", "In", "In", "In", "In", "In", "Pd", "Ge", "Ge", "Ge", "Ge", "Ge", "Ge", "Ge", "Ge", "Ge", "Ge", "Ge", "Ge", "Ge", "Ge", "Ge", "Ge", "Ge", "Ge", "Ge", "Ge", "Ge", "Ge", "Ge", "Ge", "Ge", "Ge", "Ge", "Ge", "Ge", "Ge", "Ge", "Ge", "Ge", "Ge", "Ge", "Ge", "Ge", "Ge", "Ge", "Ge", "Ge", "Ge", "Ge", "Ge", "Ge", "Ge", "Ge", "Ge", "Ge", "Ge", "Ge", "Ge", "Ge", "Ge", "Ge", "Ge", "Ge", "Ge", "Ge", "Ge", "Ge", "Ge", "Ge", "Ge", "Ge", "Ge", "Ge", "Ge", "Ge", "Ge", "Ge", "Ge", "Ge", "Ge", "Ge", "Ge", "Ge", "Ge", "Pd", "In", "In", "In", "In", "In", "In", "Pd", "Pd", "Pd", "Pd", "Pd", "Pd", "In", "In", "In", "In", "In", "In", "Pd", "Pd", "Pd", "Pd", "Pd", "Pd", "In", "In", "In", "In", "In", "In", "Pd", "Pd", "Pd", "Pd", "Pd", "Pd"], "cartesian_positions_angstrom": [[-1.359, 3.095, -17.777], [-4.631, 9.688, -17.776], [-2.035, 7.837, -17.701], [-3.963, 4.944, -17.697], [-6.672, 6.879, -17.711], [0.667, 5.919, -17.699], [3.027, 6.389, -16.35], [1.009, 3.554, -16.253], [0.246, 8.2, -16.191], [-4.358, 7.363, -16.161], [-6.258, 4.596, -16.206], [-1.64, 5.428, -16.158], [-1.402, 3.016, -14.785], [-4.603, 9.771, -14.785], [-3.985, 5.043, -14.606], [-2.031, 7.738, -14.604], [0.542, 5.78, -14.449], [-6.545, 6.999, -14.457], [3.009, 6.398, -13.348], [1.913, 2.703, -12.064], [0.082, 4.379, -12.064], [-2.039, 8.56, -12.082], [-3.982, 4.216, -12.085], [-1.896, 2.858, -12.034], [-4.136, 9.9, -12.045], [-2.024, 7.118, -10.078], [-3.997, 5.656, -10.078], [-6.042, 7.022, -10.036], [0.015, 5.744, -10.037], [-1.977, 1.45, -10.006], [3.978, 5.638, -10.012], [1.99, 2.808, -8.043], [-2.005, 8.504, -8.042], [0.013, 4.284, -8.044], [-4.016, 4.268, -8.044], [-1.999, 2.871, -8.009], [-4.025, 9.897, -8.012], [-2.007, 7.095, -6.02], [-6.02, 7.095, -6.02], [2.007, 7.095, -6.02], [-4.013, 5.676, -6.02], [-8.027, 5.676, -6.02], [0.0, 5.676, -6.02], [-4.013, 4.257, -4.013], [-4.013, 9.932, -4.013], [0.0, 4.257, -4.013], [-2.007, 8.514, -4.013], [-6.02, 8.514, -4.013], [-2.007, 2.838, -4.013], [-2.007, 7.095, -2.007], [-6.02, 7.095, -2.007], [2.007, 7.095, -2.007], [-4.013, 5.676, -2.007], [-8.027, 5.676, -2.007], [0.0, 5.676, -2.007], [-4.013, 4.257, 0.0], [-4.013, 9.932, 0.0], [0.0, 4.257, 0.0], [-2.007, 8.514, 0.0], [-6.02, 8.514, 0.0], [-2.007, 2.838, 0.0], [-2.007, 7.095, 2.007], [-6.02, 7.095, 2.007], [2.007, 7.095, 2.007], [-4.013, 5.676, 2.007], [-8.027, 5.676, 2.007], [0.0, 5.676, 2.007], [-4.013, 4.257, 4.013], [-4.013, 9.932, 4.013], [0.0, 4.257, 4.013], [-2.007, 8.514, 4.013], [-6.02, 8.514, 4.013], [-2.007, 2.838, 4.013], [-2.007, 7.095, 6.02], [-6.02, 7.095, 6.02], [2.007, 7.095, 6.02], [-4.013, 5.676, 6.02], [-8.027, 5.676, 6.02], [0.0, 5.676, 6.02], [-4.021, 9.9, 8.012], [-1.996, 2.872, 8.016], [-4.016, 4.266, 8.045], [0.016, 4.288, 8.047], [-2.004, 8.5, 8.047], [-6.033, 8.487, 8.045], [3.984, 5.647, 10.01], [-1.972, 1.459, 10.021], [0.02, 5.749, 10.044], [-6.035, 7.029, 10.042], [-4.001, 5.647, 10.086], [-2.028, 7.111, 10.084], [-4.121, 9.914, 12.041], [-1.881, 2.866, 12.062], [-3.984, 4.202, 12.092], [0.093, 4.396, 12.076], [-2.042, 8.544, 12.098], [-6.1, 8.398, 12.067], [3.007, 6.354, 13.365], [0.511, 5.761, 14.481], [-6.569, 6.99, 14.448], [-4.004, 5.012, 14.618], [-2.049, 7.707, 14.623], [-4.608, 9.74, 14.801], [-1.41, 2.978, 14.807], [-1.691, 5.382, 16.178], [-6.268, 4.546, 16.21], [-4.41, 7.32, 16.176], [0.23, 8.16, 16.229], [0.998, 3.539, 16.272], [2.889, 6.335, 16.372], [-6.745, 6.828, 17.699], [-2.081, 7.805, 17.719], [-4.007, 4.916, 17.726], [0.59, 5.868, 17.754], [-1.408, 3.056, 17.801], [-4.681, 9.65, 17.803], [0.965, 3.494, 19.322], [-4.419, 7.269, 19.275], [-1.713, 5.449, 19.293], [2.964, 6.351, 19.336], [-2.337, 10.188, 19.321], [0.242, 8.212, 19.347], [0.638, 5.857, 20.85], [-4.739, 9.662, 20.856], [-2.082, 7.78, 20.839], [-1.399, 3.073, 20.851], [-6.714, 6.83, 20.846], [-4.048, 4.949, 20.844], [0.938, 3.475, 22.413], [-4.382, 7.337, 22.413], [-1.71, 5.44, 22.375], [3.016, 6.406, 22.359], [-2.43, 10.106, 22.365], [0.275, 8.247, 22.36]]}}, {"contact_face": "(111)", "contact_strains_percent": [0.3, -1.7], "area_angstrom2": 91.1, "formula": "Ge105In30Pd37", "electron_barrier_eV": 0.64, "hole_barrier_eV": 0.01, "interface_energy_J_per_m2": 0.81, "k_mesh": [4, 2, 1], "largest_force_eV_per_angstrom": 0.056, "relaxation_settled": true, "thickest_mixed_layer_angstrom": 0.9, "contact_atoms": 67, "contact_atoms_over_3.6_angstrom_from_the_semiconductors": 41, "structure_from_the_learned_potential": {"lattice_angstrom": [[-8.027, 0.0, 0.0], [-4.013, -11.351, 0.0], [-5.471, -4.976, 39.501]], "species": ["In", "In", "In", "In", "In", "Pd", "Pd", "Pd", "Pd", "In", "In", "In", "In", "In", "Pd", "Pd", "Pd", "Pd", "Ge", "Pd", "Pd", "Pd", "Pd", "Ge", "Ge", "Ge", "Ge", "Ge", "Ge", "Ge", "Ge", "Ge", "Ge", "Ge", "Ge", "Ge", "Ge", "Ge", "Ge", "Ge", "Ge", "Ge", "Ge", "Ge", "Ge", "Ge", "Ge", "Ge", "Ge", "Ge", "Ge", "Ge", "Ge", "Ge", "Ge", "Ge", "Ge", "Ge", "Ge", "Ge", "Ge", "Ge", "Ge", "Ge", "Ge", "Ge", "Ge", "Ge", "Ge", "Ge", "Ge", "Ge", "Ge", "Ge", "Ge", "Ge", "Ge", "Ge", "Ge", "Ge", "Ge", "Ge", "Ge", "Ge", "Ge", "Ge", "Ge", "Ge", "Ge", "Ge", "Ge", "Ge", "Ge", "Ge", "Ge", "Ge", "Ge", "Ge", "Ge", "Ge", "Ge", "Ge", "Ge", "Ge", "Ge", "Ge", "Ge", "Ge", "Ge", "Ge", "Ge", "Ge", "Ge", "Ge", "Ge", "Ge", "Ge", "Ge", "Ge", "Ge", "Ge", "Ge", "Ge", "Ge", "Ge", "Ge", "Pd", "Ge", "Pd", "Pd", "Pd", "Pd", "In", "In", "In", "In", "Pd", "In", "Pd", "Pd", "Pd", "Pd", "In", "In", "In", "In", "In", "Pd", "Pd", "Pd", "Pd", "Pd", "In", "In", "In", "In", "In", "Pd", "Pd", "Pd", "Pd", "Pd", "In", "In", "In", "In", "In", "Pd", "Pd", "Pd", "Pd", "Pd"], "cartesian_positions_angstrom": [[-6.796, -8.916, -17.037], [-2.825, -2.153, -17.061], [-2.692, -6.664, -16.949], [-6.894, -4.508, -16.943], [-10.769, -11.214, -16.85], [-8.23, -2.203, -16.168], [-4.115, -8.921, -16.182], [-4.208, -4.388, -16.215], [-8.062, -11.21, -16.049], [-9.354, -8.79, -15.189], [-5.421, -6.74, -15.036], [-9.608, -4.456, -14.957], [-5.66, -2.19, -14.957], [-5.364, -11.298, -14.848], [-6.798, -9.052, -14.315], [-3.001, -2.032, -14.327], [-2.717, -6.771, -14.122], [-9.446, -10.962, -13.524], [-7.012, -4.98, -13.414], [-4.428, -4.54, -13.406], [-3.954, -9.358, -13.385], [-8.094, -2.651, -13.358], [-8.076, -7.067, -12.563], [-7.572, -0.372, -12.544], [-2.381, -3.215, -12.273], [-9.86, -8.731, -12.197], [-4.196, -1.237, -12.13], [-6.008, -8.391, -12.09], [-4.122, -6.742, -12.095], [-5.965, -3.025, -11.932], [-8.083, -5.867, -10.347], [-11.991, -11.264, -10.101], [-5.992, -9.863, -10.071], [-1.998, -4.309, -10.062], [-7.996, -11.293, -10.019], [-9.998, -9.849, -9.958], [-6.127, -4.377, -9.914], [-4.023, -5.669, -9.897], [-8.032, -7.03, -8.105], [-8.023, -1.38, -8.089], [-1.979, -2.845, -8.067], [-4.0, -1.43, -8.047], [-6.052, -8.507, -8.022], [-6.042, -2.835, -8.017], [-4.016, -7.143, -7.967], [-9.999, -8.471, -7.97], [-10.033, -9.932, -6.02], [-6.02, -9.932, -6.02], [-6.02, -4.257, -6.02], [-2.007, -4.257, -6.02], [-8.027, -5.676, -6.02], [-4.013, -5.676, -6.02], [-8.027, -11.351, -6.02], [-4.013, -11.351, -6.02], [-8.027, -7.095, -4.013], [-4.013, -7.095, -4.013], [-4.013, -1.419, -4.013], [-8.027, -1.419, -4.013], [-6.02, -2.838, -4.013], [-2.007, -2.838, -4.013], [-6.02, -8.514, -4.013], [-10.033, -8.514, -4.013], [-6.02, -4.257, -2.007], [-2.007, -4.257, -2.007], [-6.02, -9.932, -2.007], [-10.033, -9.932, -2.007], [-8.027, -11.351, -2.007], [-4.013, -11.351, -2.007], [-4.013, -5.676, -2.007], [-8.027, -5.676, -2.007], [-4.013, -1.419, 0.0], [-8.027, -1.419, 0.0], [-4.013, -7.095, 0.0], [-8.027, -7.095, 0.0], [-6.02, -8.514, 0.0], [-10.033, -8.514, 0.0], [-2.007, -2.838, 0.0], [-6.02, -2.838, 0.0], [-6.02, -9.932, 2.007], [-10.033, -9.932, 2.007], [-2.007, -4.257, 2.007], [-6.02, -4.257, 2.007], [-4.013, -5.676, 2.007], [-8.027, -5.676, 2.007], [-4.013, -11.351, 2.007], [-8.027, -11.351, 2.007], [-4.013, -7.095, 4.013], [-8.027, -7.095, 4.013], [-8.027, -1.419, 4.013], [-4.013, -1.419, 4.013], [-2.007, -2.838, 4.013], [-6.02, -2.838, 4.013], [-10.033, -8.514, 4.013], [-6.02, -8.514, 4.013], [-2.007, -4.257, 6.02], [-6.02, -4.257, 6.02], [-10.033, -9.932, 6.02], [-6.02, -9.932, 6.02], [-4.013, -11.351, 6.02], [-8.027, -11.351, 6.02], [-8.027, -5.676, 6.02], [-4.013, -5.676, 6.02], [-3.996, -7.151, 7.998], [-6.022, -2.793, 7.986], [-8.044, -7.124, 8.027], [-8.043, -1.389, 8.022], [-4.001, -1.376, 8.065], [-10.025, -8.57, 8.06], [-2.003, -2.84, 8.07], [-6.032, -8.545, 8.079], [-6.02, -4.379, 9.837], [-3.976, -5.67, 9.923], [-4.061, -11.31, 10.031], [-8.031, -5.76, 10.064], [-1.966, -4.265, 10.097], [-8.038, -11.33, 10.124], [-10.05, -9.869, 10.174], [-6.048, -9.861, 10.201], [-5.92, -3.047, 11.822], [-7.888, -1.588, 11.865], [-4.004, -1.477, 12.097], [-10.124, -8.288, 12.167], [-4.028, -6.694, 12.158], [-7.924, -6.869, 12.313], [-2.216, -3.184, 12.359], [-5.948, -8.45, 12.329], [-6.661, -4.824, 13.383], [-10.743, -11.353, 13.4], [-3.67, -4.806, 13.838], [-3.884, -9.213, 13.913], [-8.463, -2.607, 14.07], [-4.382, -0.3, 14.196], [-9.155, -5.256, 14.554], [-1.612, -0.254, 14.655], [-5.534, -2.744, 14.81], [-9.312, -9.139, 14.806], [-6.612, -9.134, 14.706], [-5.32, -6.782, 14.874], [-6.917, -0.419, 15.863], [-2.92, -2.46, 15.816], [-2.73, -7.081, 16.001], [-6.841, -4.862, 16.192], [-4.26, -9.371, 16.651], [-4.01, -4.787, 16.79], [-8.031, -7.257, 16.727], [-8.277, -2.64, 16.804], [-4.193, -0.227, 16.868], [-9.405, -4.985, 17.816], [-5.505, -2.594, 17.714], [-1.471, -0.311, 17.707], [-9.643, -9.372, 17.748], [-5.441, -7.069, 17.763], [-2.845, -2.581, 18.65], [-6.873, -0.34, 18.706], [-6.865, -9.424, 18.626], [-2.841, -7.121, 18.78], [-6.806, -4.837, 18.876], [-8.144, -7.195, 19.558], [-4.112, -4.833, 19.708], [-8.277, -2.572, 19.655], [-4.197, -0.298, 19.71], [-4.236, -9.416, 19.51], [-9.51, -4.91, 20.639], [-5.559, -2.579, 20.579], [-1.534, -0.301, 20.63], [-9.615, -9.373, 20.558], [-5.537, -7.122, 20.589], [-6.92, -9.388, 21.531], [-2.987, -7.124, 21.696], [-6.846, -4.841, 21.758], [-2.894, -2.629, 21.464], [-6.88, -0.284, 21.605]]}, "structure_relaxed_in_r2scan": {"lattice_angstrom": [[-8.027, 0.0, 0.0], [-4.013, -11.351, 0.0], [-5.445, -4.979, 39.515]], "species": ["In", "In", "In", "In", "In", "Pd", "Pd", "Pd", "Pd", "In", "In", "In", "In", "In", "Pd", "Pd", "Pd", "Pd", "Ge", "Pd", "Pd", "Pd", "Pd", "Ge", "Ge", "Ge", "Ge", "Ge", "Ge", "Ge", "Ge", "Ge", "Ge", "Ge", "Ge", "Ge", "Ge", "Ge", "Ge", "Ge", "Ge", "Ge", "Ge", "Ge", "Ge", "Ge", "Ge", "Ge", "Ge", "Ge", "Ge", "Ge", "Ge", "Ge", "Ge", "Ge", "Ge", "Ge", "Ge", "Ge", "Ge", "Ge", "Ge", "Ge", "Ge", "Ge", "Ge", "Ge", "Ge", "Ge", "Ge", "Ge", "Ge", "Ge", "Ge", "Ge", "Ge", "Ge", "Ge", "Ge", "Ge", "Ge", "Ge", "Ge", "Ge", "Ge", "Ge", "Ge", "Ge", "Ge", "Ge", "Ge", "Ge", "Ge", "Ge", "Ge", "Ge", "Ge", "Ge", "Ge", "Ge", "Ge", "Ge", "Ge", "Ge", "Ge", "Ge", "Ge", "Ge", "Ge", "Ge", "Ge", "Ge", "Ge", "Ge", "Ge", "Ge", "Ge", "Ge", "Ge", "Ge", "Ge", "Ge", "Ge", "Ge", "Ge", "Pd", "Ge", "Pd", "Pd", "Pd", "Pd", "In", "In", "In", "In", "Pd", "In", "Pd", "Pd", "Pd", "Pd", "In", "In", "In", "In", "In", "Pd", "Pd", "Pd", "Pd", "Pd", "In", "In", "In", "In", "In", "Pd", "Pd", "Pd", "Pd", "Pd", "In", "In", "In", "In", "In", "Pd", "Pd", "Pd", "Pd", "Pd"], "cartesian_positions_angstrom": [[-6.813, -8.894, -17.007], [-2.815, -2.134, -17.056], [-2.679, -6.633, -16.911], [-6.895, -4.48, -16.954], [-10.784, -11.201, -16.838], [-8.228, -2.185, -16.202], [-4.117, -8.897, -16.224], [-4.218, -4.349, -16.244], [-8.075, -11.184, -16.088], [-9.367, -8.822, -15.146], [-5.41, -6.748, -15.03], [-9.659, -4.426, -14.932], [-5.663, -2.157, -14.971], [-5.35, -11.306, -14.873], [-6.79, -9.074, -14.3], [-3.019, -1.987, -14.328], [-2.709, -6.795, -14.106], [-9.405, -10.985, -13.492], [-7.014, -5.025, -13.447], [-4.423, -4.567, -13.439], [-3.898, -9.474, -13.45], [-8.09, -2.696, -13.418], [-8.056, -7.104, -12.559], [-7.525, -0.467, -12.522], [-2.422, -3.253, -12.275], [-9.935, -8.624, -12.147], [-4.226, -1.331, -12.081], [-5.946, -8.405, -12.094], [-4.111, -6.761, -12.065], [-5.994, -3.087, -11.938], [-8.082, -5.894, -10.326], [-11.976, -11.267, -10.107], [-5.988, -9.861, -10.079], [-1.977, -4.297, -10.051], [-7.999, -11.29, -10.03], [-9.998, -9.835, -9.967], [-6.136, -4.401, -9.902], [-4.006, -5.657, -9.891], [-8.036, -7.041, -8.089], [-8.016, -1.375, -8.084], [-1.974, -2.828, -8.058], [-4.006, -1.426, -8.053], [-6.056, -8.51, -8.024], [-6.042, -2.838, -8.018], [-4.022, -7.138, -7.966], [-10.005, -8.469, -7.966], [-10.033, -9.932, -6.02], [-6.02, -9.932, -6.02], [-6.02, -4.257, -6.02], [-2.007, -4.257, -6.02], [-8.027, -5.676, -6.02], [-4.013, -5.676, -6.02], [-8.027, -11.351, -6.02], [-4.013, -11.351, -6.02], [-8.027, -7.095, -4.013], [-4.013, -7.095, -4.013], [-4.013, -1.419, -4.013], [-8.027, -1.419, -4.013], [-6.02, -2.838, -4.013], [-2.007, -2.838, -4.013], [-6.02, -8.514, -4.013], [-10.033, -8.514, -4.013], [-6.02, -4.257, -2.007], [-2.007, -4.257, -2.007], [-6.02, -9.932, -2.007], [-10.033, -9.932, -2.007], [-8.027, -11.351, -2.007], [-4.013, -11.351, -2.007], [-4.013, -5.676, -2.007], [-8.027, -5.676, -2.007], [-4.013, -1.419, 0.0], [-8.027, -1.419, 0.0], [-4.013, -7.095, 0.0], [-8.027, -7.095, 0.0], [-6.02, -8.514, 0.0], [-10.033, -8.514, 0.0], [-2.007, -2.838, 0.0], [-6.02, -2.838, 0.0], [-6.02, -9.932, 2.007], [-10.033, -9.932, 2.007], [-2.007, -4.257, 2.007], [-6.02, -4.257, 2.007], [-4.013, -5.676, 2.007], [-8.027, -5.676, 2.007], [-4.013, -11.351, 2.007], [-8.027, -11.351, 2.007], [-4.013, -7.095, 4.013], [-8.027, -7.095, 4.013], [-8.027, -1.419, 4.013], [-4.013, -1.419, 4.013], [-2.007, -2.838, 4.013], [-6.02, -2.838, 4.013], [-10.033, -8.514, 4.013], [-6.02, -8.514, 4.013], [-2.007, -4.257, 6.02], [-6.02, -4.257, 6.02], [-10.033, -9.932, 6.02], [-6.02, -9.932, 6.02], [-4.013, -11.351, 6.02], [-8.027, -11.351, 6.02], [-8.027, -5.676, 6.02], [-4.013, -5.676, 6.02], [-3.999, -7.151, 7.992], [-6.028, -2.793, 7.994], [-8.045, -7.131, 8.013], [-8.05, -1.395, 8.02], [-4.006, -1.38, 8.062], [-10.03, -8.564, 8.048], [-2.011, -2.838, 8.066], [-6.032, -8.538, 8.073], [-6.031, -4.386, 9.851], [-3.974, -5.672, 9.914], [-4.07, -11.303, 10.012], [-8.06, -5.762, 10.033], [-1.966, -4.242, 10.109], [-8.051, -11.326, 10.111], [-10.057, -9.872, 10.162], [-6.06, -9.868, 10.188], [-5.92, -3.01, 11.83], [-7.893, -1.561, 11.872], [-4.013, -1.464, 12.092], [-10.141, -8.265, 12.125], [-4.07, -6.685, 12.16], [-7.952, -6.902, 12.255], [-2.224, -3.158, 12.376], [-5.967, -8.445, 12.296], [-6.608, -4.868, 13.359], [-10.723, -11.338, 13.402], [-3.695, -4.806, 13.845], [-3.879, -9.174, 13.876], [-8.403, -2.66, 14.075], [-4.348, -0.277, 14.205], [-9.161, -5.298, 14.463], [-1.583, -0.292, 14.617], [-5.519, -2.739, 14.805], [-9.31, -9.134, 14.792], [-6.583, -9.167, 14.71], [-5.299, -6.811, 14.894], [-6.92, -0.442, 15.886], [-2.925, -2.443, 15.852], [-2.695, -7.068, 16.009], [-6.863, -4.855, 16.17], [-4.223, -9.382, 16.627], [-4.012, -4.78, 16.77], [-8.032, -7.265, 16.7], [-8.281, -2.645, 16.81], [-4.217, -0.208, 16.863], [-9.419, -4.951, 17.862], [-5.5, -2.597, 17.744], [-1.502, -0.303, 17.639], [-9.646, -9.368, 17.804], [-5.449, -7.094, 17.748], [-2.828, -2.563, 18.657], [-6.9, -0.339, 18.696], [-6.853, -9.42, 18.612], [-2.849, -7.108, 18.776], [-6.801, -4.85, 18.848], [-8.161, -7.197, 19.571], [-4.124, -4.811, 19.696], [-8.255, -2.591, 19.698], [-4.18, -0.286, 19.704], [-4.23, -9.414, 19.516], [-9.508, -4.889, 20.647], [-5.545, -2.55, 20.576], [-1.527, -0.292, 20.642], [-9.604, -9.375, 20.579], [-5.526, -7.117, 20.583], [-6.9, -9.381, 21.533], [-2.926, -7.068, 21.648], [-6.821, -4.82, 21.68], [-2.901, -2.592, 21.5], [-6.896, -0.279, 21.581]]}}], "notes_on_the_results": {"notes": ["at hole barriers under 0.02 eV the Fermi level is inside r²SCAN's own valence band, whose holes may hold the barrier up", "the search could add or remove atoms at the chemical potentials given, as if from a reservoir, and the interface energy includes what that gained; had the two crystals been their only source, with pure elements left over, the same cells would give 1.09 J/m², or less if those elements reacted in turn"]}, "run_times": ["structure search with the learned potential PET-MAD, 4 runs (83 to 185 atoms): 383 to 1,163 s each on 16 vCPUs (AMD EPYC).", "r²SCAN relaxation in our DFT code (185 atoms): 178 s on 60 vCPUs (AMD EPYC).", "r²SCAN single point in our DFT code (185 atoms): 1,224 s on 60 vCPUs (AMD EPYC).", "r²SCAN relaxation in our DFT code, 3 runs (83 to 172 atoms): 89 to 840 s each on 16 vCPUs (AMD EPYC, Intel Xeon).", "r²SCAN single point in our DFT code (83 atoms): 138 s on 16 vCPUs (AMD EPYC).", "r²SCAN single point in our DFT code, 2 runs (134 to 172 atoms): 162 to 178 s each on 60 vCPUs (Intel Xeon)."]}